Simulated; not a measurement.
{"formula": "Bi2(SO4)3", "space_group": "C2/c", "property": "refractive index and optical absorption", "method": {"name": "r²SCAN with spin–orbit coupling, by independent particles, with the shift that would give HSE06's gap without the coupling, and without excitons, local fields or phonons", "program": "dft", "known_error": "In our tests it missed 15 measured gaps of compounds of Tl, Pb or Bi by 0.4 eV on average, mostly too low, and eight refractive indices were 4% too high."}, "notes": ["Each transition is smeared by 0.1 eV, which limits how well an onset is placed.", "The remaining notes are on the crystal's structure and ground state.", "A crystal with this formula and space group has been made, but this one began from another, predicted structure, and needn't have the same arrangement of atoms.", "With spin–orbit coupling a gap in r²SCAN is usually too narrow, so it needn't be nearer the real one than the gap without."], "values": {"refractive_index_at_long_wavelengths": 1.71, "electronic_permittivity": 2.92, "refractive_index_at_589_nm": 1.74, "refractive_index_at_589_nm_by_polarisation": {"at 52° from c": 1.73, "along b": 1.75, "at 16° from a": 1.75}, "birefringence_at_long_wavelengths": 0.024, "birefringence_at_589_nm": 0.026, "abbe_number": 29, "onset_of_direct_absorption_at_1_per_μm_eV": 4.61, "onset_above_band_gap_eV": 0.08, "onset_of_direct_absorption_at_10_per_μm_eV": 4.8, "direct_absorption_at_589_nm_per_μm": 0, "efficiency_of_an_ideal_solar_cell_0.5_μm_thick_by_direct_absorption_percent": 0.0}, "structure": {"cell": {"a": 15.948, "b": 9.319, "c": 9.717, "beta": 125.91}, "sites": [["Bi", "8f", 0.1099, 0.2507, 0.068], ["S", "4e", 0, 0.0256, 0.25], ["S", "8f", 0.1327, 0.398, 0.7518], ["O", "8f", 0.0538, 0.1154, 0.2004], ["O", "8f", 0.0591, 0.2809, 0.6425], ["O", "8f", 0.0796, 0.0635, 0.8957], ["O", "8f", 0.0833, 0.4614, 0.1845], ["O", "8f", 0.16, 0.3805, 0.9258], ["O", "8f", 0.2261, 0.3844, 0.7567]], "relaxed_in": "r²SCAN", "starting_structure": "a calculated one from the Alexandria database"}, "ground_state": {"method": "r²SCAN", "program": "dft", "energy_above_hull_meV_per_atom": 32, "magnetic_order": "none"}, "notes_on_the_results": {"notes": ["Every transition is moved up by 0.92 eV, which without the coupling would make the least direct gap 5.61 eV, as in HSE06. The coupling narrows r²SCAN's least direct gap by 1.00 eV, to 3.69 eV, which the shift makes 4.61 eV. It narrows r²SCAN's band gap by 1.08 eV, and the same change turns the 5.61 eV in HSE06 into 4.53 eV.", "All polarisations reach 1 per μm together, at 4.61 eV.", "Up to 12 eV, the mean ε₂, smoothed, has peaks of 2.2 at 5.3 eV, 3.2 at 7.6 eV, 1.9 at 9.2 eV and 2.8 at 11.7 eV.", "Without the coupling, by the same functional and shift, absorption would reach 1 per μm at 5.75 eV, which is 0.14 eV above its band gap of 5.61 eV; the spread between polarisations would be 0.19 eV; the index at 589 nm would be 1.70; the Abbe number would be 38.5; a film's efficiency would be 0.0%.", "The remaining notes are on the crystal's structure and ground state.", "The crystal lies 32 meV per atom above another structure of this formula, one from the Materials Project in space group C2/c too but with its atoms arranged differently.", "Without spin–orbit coupling, a wide gap in r²SCAN of an oxide of Bi is typically within about 10% of the measured edge of absorption."]}, "run_times": {"this_property": ["r²SCAN single point (34 atoms, 16 k-points): 16 s on 4 vCPUs (AMD EPYC).", "HSE06 single point (34 atoms, 2×2×2 k-mesh): 18 s on 16 vCPUs (AMD EPYC).", "r²SCAN+SOC single point with band energies (34 atoms, 16 k-points, with a search for the band edges over many further k-points): 57 s on 16 vCPUs (AMD EPYC).", "r²SCAN+SOC single point with independent-particle optics (34 atoms, 45 k-points, 360-point k-mesh for the optics, 234 empty bands): 63 min on 32 vCPUs (AMD EPYC).", "r²SCAN single point with independent-particle optics, 2 runs (34 atoms, 117 empty bands): 4.7 min (45 k-points, 360-point k-mesh for the optics) and 5.0 min (3×3×3 k-mesh) on 16 vCPUs (AMD EPYC).", "Together these used 37 vCPU-hours."]}}